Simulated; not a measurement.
{"formula": "ZrCr2", "space_group": "I4_122", "property": "the elastic constants, and the bulk, shear and Young's moduli", "method": {"name": "small strains, starting from the crystal as relaxed in LAK", "program": "VASP 6.6.1", "run_in": "LAK", "as_run": ["VASP strained the relaxed crystal, in LAK."], "by_quantity": ["elastic constant C₁₁, elastic constant C₁₂, elastic constant C₁₃, elastic constant C₃₃, elastic constant C₄₄, elastic constant C₆₆: LAK; in the listed cell's axes, as a mean over any domains of the calculated I4_122 structure"], "in_general": "The cell is strained slightly along each independent direction, its atoms are relaxed, and the elastic constants are read from the stresses, in the ground state's own method and magnetic order. The moduli are Hill's means for a dense polycrystal at 0 K. They say how a perfect crystal gives at first, and nothing of when it yields or breaks. Our DFT code, VASP or ABINIT gives the forces and stresses, and our own scripts fit the constants to them. Outside our DFT code they also relax the atoms, and they correct VASP's stress for its cutoff."}, "notes": ["VASP strained the relaxed crystal, in LAK."], "structure": {"cell": {"a": 5.274, "c": 7.845}, "sites": [["Zr", "4a", 0, 0, 0], ["Cr", "8f", 0.4872, 0.25, 0.125]], "relaxed_in": "LAK", "starting_structure": "a measured one from the Crystallography Open Database"}, "values": {"bulk_modulus_in_GPa": 82, "shear_modulus_in_GPa": 54, "Young's_modulus_in_GPa": 134}, "notes_on_the_results": {"notes": ["Elastic constants in GPa (atoms relaxed under strains of about 2%, x along a and y in the plane of a and b): C₁₁ = 146, C₁₂ = 58.2, C₁₃ = 40.5, C₃₃ = 168, C₄₄ = 62.2, C₆₆ = 44.7.", "A polycrystal, by Hill's mean: bulk modulus 81.9 GPa, shear modulus 54.4 GPa, Young's modulus 134 GPa, Poisson's ratio 0.23."]}, "run_times": {"this_calculation": ["The learned potential PET-OMat, finite-difference Hessian to precondition DFT's relaxation, 5 runs (12 atoms): 9 to 10 s each on 4 vCPUs (Intel Xeon), summing to 48 s.", "VASP, LAK relaxation in a fixed cell for the elastic constants, 5 runs (12 atoms, 968 k-points, spin-polarised): from 26 min (2 steps) to 2.9 h (9 steps) on 32 vCPUs, summing to 7.8 h.", "Together these used 249 vCPU-hours."]}}